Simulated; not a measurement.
{"fragment": "SiH4", "formula": "SiH4", "face": "Ir(111)", "about": "Part of a network of reactions for the thermal atomic layer deposition of Ir on itself. The slab was cut from the crystal at rev-vdW-DF2's lattice (a = 3.859 Å), and is 11.1 Å thick, with its lowest 67% of atoms held. In rev-vdW-DF2's tests of this slab with Cl, CO and an adatom, a finer k-mesh than the energies' moved an energy of adsorption by up to 0.02 eV (1.0%), a wider cell (where the site was the same) by 0.05 eV (2.3%), and more held layers by 0.06 eV (2.9%), where the percentages are of those energies' mean size.", "method": "Plane-wave PAW DFT. rev-vdW-DF2 made the structures and vibrations, from starts that learned potentials proposed, and r²SCAN+rVV10, optB88-vdW and RPBE are single points on those structures. optB88-vdW is close kin to rev-vdW-DF2, so their agreement shows little, and RPBE has no dispersion, so it binds large fragments too weakly. A star marks what is adsorbed. Each fragment is alone in its cell on a clean face, where a film that grows is crowded and rough. Energies are electronic, with no zero-point energy unless they say so. The slab is Ir96, with its lowest 64 atoms held, in a cell of 1.03 nm² by 30 Å, with a dipole correction. Its k-mesh is 2×2 shifted for structures and 3×3 shifted for energies, which are extrapolated from a Gaussian smearing of 0.2 eV. Each energy had a search for lower electronic states. rev-vdW-DF2's also tested for a magnet, and the other methods have spin only where it found one. Free molecules and solids were relaxed in rev-vdW-DF2 too, in cells and meshes of their own, and each method has one cutoff for them and the slab. Atoms count as bonded within 1.22 times the sum of their covalent radii plus 0.1 Å, and hollows of different stacking aren't told apart. Wavenumbers are with the slab held still, so by the reduced mass the stretch of a bond to one of its atoms is too low, by up to about half where that atom is much the lighter.", "search": "The learned potential PET-MAD relaxed 32 starts, which were made by bringing the free molecule down onto the face, so a form that lies behind a barrier isn't among them. Another learned potential relaxed 96 more starts. DFT relaxed 3 of the proposed structures.", "known_errors": ["Against 9 binding energies of H, O and small molecules on Ru, Rh and Ir, derived from measurements, the mean absolute error was 0.33 eV (29% of the mean size) in rev-vdW-DF2, 0.49 (43%) in r²SCAN+rVV10, 0.33 (29%) in optB88-vdW and 0.29 (25%) in RPBE. In rev-vdW-DF2, all of them were too strong. RPBE's error is mostly that of NH₃ and two alkanes, which it binds too weakly or not at all. In rev-vdW-DF2, 7 differences between them of over 0.2 eV (0.61 on average) were 25% off, and 100% had the right sign. So rev-vdW-DF2 missed our pass mark (0.2 eV and 25%, with differences under 50% off and 85% right in sign). Trends between faces are barely tested. No measured case had a halogen, a precursor or a large ligand, or was on Mo or a compound.", "A random 75 early fragments were searched again, about three times as hard and from another seed. In rev-vdW-DF2 that found a state over 0.1 eV lower (3% of a mean formation energy) in 6 of them, by at most 0.8 eV. The larger ones among them had had about 50 to 65 starts on PET-MAD, where later ones have 112."], "first_starts_that_became_something_else_on_PET-MAD": {"SiH* + 3 H*": 26, "SiH2* + 2 H*": 6}, "outcome": "No minimum was found in which it stays whole. In rev-vdW-DF2 the lowest of its starts relaxed to SiH* + 3 H*.", "run_times": ["a search for a fragment's poses with the learned potential PET-MAD (101 atoms): 198 s on 16 vCPUs (AMD EPYC).", "relaxations with a learned potential, and not DFT (101 atoms): 18 s on one shared H100.", "rev-vdW-DF2 relaxation of a slab, 4 runs (96 to 101 atoms): 58 to 528 s each on 16 vCPUs (AMD EPYC).", "rev-vdW-DF2 single point on a slab, with a search for lower electronic states, 2 runs (96 atoms): 37 to 456 s each on 16 vCPUs (AMD EPYC).", "r²SCAN+rVV10 single point on a slab, with a search for lower electronic states (96 atoms): 276 s on 16 vCPUs (AMD EPYC).", "optB88-vdW single point on a slab, with a search for lower electronic states (96 atoms): 70 s on 16 vCPUs (AMD EPYC).", "RPBE single point on a slab, with a search for lower electronic states (96 atoms): 52 s on 16 vCPUs (AMD EPYC)."]}